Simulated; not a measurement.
{"formula": "KMnMo2O8", "space_group": "P-1", "property": "relaxed structure and formation energy", "method": {"name": "r²SCAN+U (U = 1.7 eV on Mn and 2.7 eV on Mo)", "program": "dft", "known_error": "On oxides and halides with a U in our tests, it missed measured formation enthalpies by 0.03 eV per atom and volumes by 1% on average. Its competing phases and elements may have used any of our builds. Put on one zero, their energies agreed within 0.13 meV per atom in nine of ten, but about one magnetic run in fifty ended in another state."}, "notes": ["The hull is built from a list of measured and predicted phases of these elements, in the same method. Most of those were relaxed by a learned potential and then loosely by DFT, which in a few left the potential's cell as it was.", "The energies of the metals with a U, and of O₂, F₂ and Cl₂, each have a shift that is fitted to measured formation enthalpies.", "A label such as O1 counts that element's sites, in the structure's order.", "The formation energy is relative to bcc K, Mn's fitted energy, Mo's fitted energy and O₂'s fitted energy.", "Our list of phases has no other structure of this formula, so none was compared.", "Its gap is called direct or indirect in the zone of the magnetic cell, which is twice as large as the crystal's primitive cell and folds its bands.", "In our tests on oxides, the gap in r²SCAN with a U missed measured ones by 0.5 eV on average, and was about as often too wide as too narrow.", "r²SCAN+U can choose the wrong magnetic order, or give one to a crystal that really has none."], "caution": "Some of these results are doubtful; see the notes after them.", "values": {"formation_energy_eV_per_atom": -2.043, "energy_above_hull_meV_per_atom": 1, "band_gap_eV": 1.8, "gap_is_direct": false, "least_direct_gap_eV": 1.85, "density_g_per_cm3": 3.5, "volume_Å3_per_atom": 16.36, "magnetic_order": "antiferromagnetic", "kind_of_order_is_decided_in_this_method": true, "net_moment_μB_per_formula_unit": 0.0, "dimensions_of_bonding": 3, "is_polar": false, "nearest_neighbours_Å": {"Mo–O": 1.72, "Mn–O": 1.9, "K–O": 2.77}, "neighbours": {"K": "10 O (6 at 2.77 to 2.86 and 4 at 3.35 to 3.43 Å) [2 more O at 4.09 Å]", "Mn": "6 O (2 at 1.90, 2 at 1.92 and 2 at 2.22 Å) [MnO₆ octahedron, uneven bonds]", "Mo": "4 O at 1.72 to 1.81 Å [MoO₄ tetrahedron]", "O1": "1 Mo at 1.81 Å, 1 Mn at 1.92 Å (Mo–O–Mn 134°) and 1 K at 2.77 Å", "O2": "1 Mo at 1.78 Å and 1 Mn at 1.90 Å (Mo–O–Mn 146°)", "O3": "1 Mo at 1.76 Å, 1 Mn at 2.22 Å (Mo–O–Mn 136°) and 1 K at 2.83 Å", "O4": "1 Mo at 1.72 Å and 3 K (1 at 2.86, 1 at 3.35 and 1 at 3.43 Å)"}, "shortest_distances_of_other_pairs_Å": {"Mn–Mo": 3.44, "K–Mo": 3.77, "K–Mn": 3.84}, "lowest_mixture_of_other_formulas": [{"formula": "K2Mo3O10", "space_group": "C2/c", "share_of_atoms": 0.583, "formation_energy_eV_per_atom": -2.076, "structure_is_from": "the Materials Project"}, {"formula": "MnMoO4", "space_group": "P2/c", "share_of_atoms": 0.233, "formation_energy_eV_per_atom": -2.067, "structure_is_from": "the Materials Project"}, {"formula": "KMn8O16", "space_group": "P-1", "share_of_atoms": 0.139, "formation_energy_eV_per_atom": -1.922, "structure_is_from": "the Materials Project"}, {"formula": "MoO3", "space_group": "P2_1/c", "share_of_atoms": 0.044, "formation_energy_eV_per_atom": -1.901, "structure_is_from": "the Materials Project"}], "energy_above_that_mixture_meV_per_atom": 1}, "structure": {"cell": {"a": 5.227, "b": 5.321, "c": 7.678, "alpha": 84.51, "beta": 87.4, "gamma": 67.42}, "sites": [["K", "1a", 0, 0, 0], ["Mn", "1b", 0, 0, 0.5], ["Mo", "2i", 0.3833, 0.3623, 0.2892], ["O", "2i", 0.2434, 0.7986, 0.6884], ["O", "2i", 0.2143, 0.2173, 0.4523], ["O", "2i", 0.267, 0.7148, 0.3129], ["O", "2i", 0.3045, 0.3201, 0.0817]], "relaxed_in": "r²SCAN+U (U = 1.7 eV on Mn and 2.7 eV on Mo)", "before_relaxation": {"source": "a calculated one from the Open Quantum Materials Database", "space_group": "P-1", "cell": {"a": 4.951, "b": 5.037, "c": 7.621, "alpha": 82.98, "beta": 84.95, "gamma": 69.84}, "sites": [["K", "1a", 0, 0, 0], ["Mn", "1b", 0, 0, 0.5], ["Mo", "2i", 0.3948, 0.3804, 0.2867], ["O", "2i", 0.2164, 0.7684, 0.6981], ["O", "2i", 0.2298, 0.2362, 0.4781], ["O", "2i", 0.2827, 0.7528, 0.2994], ["O", "2i", 0.3085, 0.3208, 0.0816]]}}, "notes_on_the_results": {"notes": ["DFT reaches this structure both by itself and after a learned potential has taken the relaxation's first steps. No distortion of lower symmetry was looked for, except any that an order of spins or orbitals brings, so the crystal may be unstable against one.", "Through its 6 O, Mn shares corners with 6 Mo. Through its 4 O, Mo shares corners with 3 Mn. That count leaves out K.", "The MnMoO₄ in the mixture lies 17 meV per atom below a measured form, which is in space group C2/m (COD 1527061).", "The MoO₃ in the mixture lies 29 meV per atom below a measured form, which is in space group Pnma (COD 9014987).", "Occupations of the d shells' natural orbitals, out of 1 for each spin, with U = 1.7 eV on Mn and 2.7 eV on Mo: Mn, majority 0.99 × 3, 0.97, 0.42 and minority 0.25, 0.14, 0.09, 0.07, 0.06; Mo, 0.41 × 2, 0.40, 0.39, 0.38 in both spins.", "The electrons with a U may settle in several states, and this is the lowest that a search found in this cell."]}, "run_times": {"relaxation_and_ground_state": ["The learned potential PET-OMat, first guess at the structure, which DFT may not use (12 atoms): 9 s on 4 vCPUs (AMD EPYC).", "r²SCAN+U single point, 9 runs (12 atoms, spin-polarised): from 8 s (40 k-points, light settings) to 26 s (60 k-points) on 4 vCPUs, summing to 1.9 min.", "r²SCAN+U single point, 19 runs (spin-polarised): from 4 s (24 atoms, 16 k-points, light settings) to 25 s (24 atoms, 112 k-points) on 16 vCPUs, summing to 3.0 min.", "r²SCAN+U search for the lowest filling of the orbitals, 3 runs (spin-polarised, light settings): from 18 s (24 atoms, 8 k-points) to 72 s (12 atoms, 18 k-points) on 4 vCPUs, summing to 2.5 min.", "r²SCAN+U relaxation, 5 runs (spin-polarised): from 5 s (12 atoms, 40 k-points, 2 steps) to 34 s (24 atoms, 30 k-points, 9 steps) on 16 vCPUs, summing to 69 s.", "r²SCAN+U single point with band energies, 2 runs (24 atoms, 112 k-points, spin-polarised): 33 s (bands at 14 k-points) and 63 s (bands at 113 k-points) on 16 vCPUs (AMD EPYC).", "Together these used 1.9 vCPU-hours."]}}